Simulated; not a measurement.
{"formula": "Tl2ZnGeSe4", "space_group": "I-42m", "property": "refractive index and optical absorption", "method": {"name": "r²SCAN+rVV10 by independent particles, moved to HSE06's gap, without excitons, local fields, phonons or spin–orbit coupling", "program": "dft", "known_error": "In our tests on 54 crystals with direct gaps over 1.2 eV, it missed the refractive index measured below the gap by 3% on average, while Abbe numbers were about a quarter too high, and absorption near the edge was often only half the measured."}, "notes": ["If p, d or f levels of Tl form a band edge, spin–orbit coupling mixes them, which can brighten a weak or forbidden transition, though not one that parity forbids, and can shrink the spread between polarisations.", "The onsets share the error of HSE06's gap. In our tests on 56 compounds of Tl, Pb or Bi, HSE06 without spin–orbit coupling missed the measured gap by 0.5 eV on average, and was usually too wide.", "Coordinates of k are in the reciprocal axes of the conventional cell.", "The remaining notes are on the crystal's structure and ground state.", "Without spin–orbit coupling, a narrow gap in r²SCAN+rVV10 of a compound of Sb, Te, Hg or Tl can be too wide as well as too narrow.", "With spin–orbit coupling a gap in r²SCAN+rVV10 is usually too narrow, so it needn't be nearer the real one than the gap without."], "caution": "Some of these results are doubtful; see the notes after them.", "values": {"refractive_index_at_long_wavelengths": 2.98, "electronic_permittivity": 8.86, "refractive_index_at_589_nm": 3.57, "refractive_index_at_589_nm_by_polarisation": {"across c": 3.57, "along c": 3.56}, "birefringence_at_long_wavelengths": 0.158, "birefringence_at_589_nm": 0.017, "abbe_number": null, "onset_of_direct_absorption_at_1_per_μm_eV": 2.02, "onset_above_band_gap_eV": 1.1, "onset_of_direct_absorption_at_10_per_μm_eV": 2.35, "direct_absorption_at_589_nm_per_μm": 1.9, "efficiency_of_an_ideal_solar_cell_0.5_μm_thick_by_direct_absorption_percent": 9.7}, "structure": {"cell": {"a": 8.005, "c": 6.439}, "sites": [["Tl", "4c", 0, 0.5, 0], ["Zn", "2a", 0, 0, 0], ["Ge", "2b", 0, 0, 0.5], ["Se", "8i", 0.1615, 0.1615, 0.2633]], "relaxed_in": "r²SCAN+rVV10", "starting_structure": "a calculated one, made by putting other elements into a structure from the Materials Project or the Crystallography Open Database and relaxing it with the learned potential PET-OMat"}, "ground_state": {"method": "r²SCAN+rVV10", "program": "dft", "energy_above_hull_meV_per_atom": 0, "magnetic_order": "none"}, "notes_on_the_results": {"notes": ["Every transition is moved up by 0.19 eV, which makes the least direct gap 0.91 eV, as in HSE06. That is also its band gap.", "The transition across r²SCAN+rVV10's least direct gap, at the zone-boundary point k = (1, 0, 0), is forbidden or nearly so: its Kane energy 2|p|²/m is under 0.01 eV. The first transition at that point whose mean Kane energy is 1 eV or more lies 1.30 eV higher.", "Direct absorption that is under 1 per μm, but can still matter in a thick piece, begins at the least direct gap of 0.91 eV.", "Some polarisation reaches 1 per μm at 1.92 eV, and at 2.31 eV all of them do, a spread of 0.39 eV. By axis, it is first reached at 1.92 eV across c and 2.31 eV along c.", "Up to 8 eV, the mean ε₂, smoothed by 0.1 eV, has peaks of 13 at 3.8 eV and 14 at 4.9 eV.", "Light of 589 nm lies above the direct gap, so the index there is the real part of a complex one, which we haven't tested and which can change fast with the wavelength. The mean index rises by 0.2748 from 656 to 486 nm, for an Abbe number of 9.4, which doesn't count, since the crystal absorbs at or near those wavelengths.", "Sunlight (AM1.5G) offers 52.1 mA/cm² above the band gap of 0.91 eV, of which a film 500 nm thick on a mirror, with no reflection at its front, absorbs 17.6. With only the radiative loss of a perfect absorber with that gap, a film's efficiency would be 9.7%.", "Spin–orbit coupling, which is left out, narrows the least direct gap by 0.20 eV, and may move the onsets by as much. The absorption at 589 nm could then be much stronger."]}, "run_times": {"this_property": ["HSE06 single point with band energies (8 atoms, 5×5×5 k-mesh, bands at 2 k-points): 28 s on 16 vCPUs (Intel Xeon).", "r²SCAN+rVV10 single point with independent-particle optics (8 atoms, 192 k-points, 48-point k-mesh for the optics, 96 bands, k·p interpolation between the k-points): 52 s on 4 vCPUs (Intel Xeon).", "r²SCAN+rVV10 single point with independent-particle optics (8 atoms, 192 k-points, 1 k-point for the optics, 13 empty bands): 51 s on 4 vCPUs (Intel Xeon).", "Together these used 14 vCPU-minutes."]}}